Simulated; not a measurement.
{"formula": "K2Pb(BO3)2", "space_group": "R-3m", "property": "orbital make-up of the electronic states", "method": {"name": "r²SCAN, with Löwdin's projections of the states", "program": "our DFT code", "known_error": "In our tests on 61 crystals, our DFT code and VASP agreed within 0.05 eV on a centre and 1 point on a share nine times in ten, but another choice of orbitals often changes a share by 10 to 60% of itself, and typically moves a centre by 0.1 eV, or by 0.3 for an early metal's d and 0.7 for a metal's p."}, "notes": ["Our DFT code projects the states on free atoms' orbitals, made orthogonal by Löwdin's method, and our own script averages over energy, so counts and shares are approximate.", "A shell's centre is the mean energy of the middle 80% of its filled states, over all its element's atoms, and its marks are the means around their 10% and 90% points. Its count includes its share of the bonds, so a formally empty shell has one too.", "What a shell has below the lowest energy that is counted, as in the 2s bands of N, O and F, is left out, so its count can be short.", "Energies are from the valence-band top, and states are counted down to −12 eV, or −17 for K 3p and Pb 6s. A shell may have gaps between its marks, so its centre is a mean and needn't be a level. Weight in a distant band can pull a mark far out, and the centre too.", "The shares of the highest filled and the lowest empty state are means over any states that are degenerate with them. Those within 0.3 eV can differ, since a flatter band nearby can outweigh that state.", "The rest of the states lies in shells that aren't named, such as most elements' outer s, or in no orbital, as between the atoms. Most metals' empty p shells aren't projected on, so their neighbours' counts and shares take in part of that weight.", "These states are calculated without spin–orbit coupling, which would split Pb 6p."], "structure": {"cell": {"a": 5.296, "c": 17.942}, "sites": [["K", "6c", 0, 0, 0.2064], ["Pb", "3a", 0, 0, 0], ["B", "6c", 0, 0, 0.4039], ["O", "18h", 0.1502, 0.8498, 0.5918]], "relaxed_in": "r²SCAN", "starting_structure": "a calculated one, made by putting other elements into a structure from the Materials Project or the Crystallography Open Database and relaxing it with the learned potential PET-OMat"}, "values": {"filled_shells": {"K 3p": {"electrons_per_atom": 6.0, "centre_eV": -11.79, "lower_mark_eV": -12.0, "upper_mark_eV": -11.6}, "Pb 6s": {"electrons_per_atom": 0.8, "centre_eV": -8.48, "lower_mark_eV": -9.3, "upper_mark_eV": -4.5}, "Pb 6p": {"electrons_per_atom": 1.0, "centre_eV": -5.03, "lower_mark_eV": -6.9, "upper_mark_eV": -2.2}, "B 2p": {"electrons_per_atom": 1.0, "centre_eV": -4.44, "lower_mark_eV": -6.3, "upper_mark_eV": -3.1}, "O 2p": {"electrons_per_atom": 5.0, "centre_eV": -2.79, "lower_mark_eV": -6.3, "upper_mark_eV": -0.8}}, "shares_within_0.3_eV_of_the_valence_band_top_percent": {"O 2p": 99, "the rest": 1}, "shares_within_0.3_eV_of_the_conduction_band_bottom_percent": {"Pb 6s": 46, "O 2p": 18, "B 2p": 13, "the rest": 23}, "shares_of_the_highest_filled_state_percent": {"O 2p": 100}, "shares_of_the_lowest_empty_state_percent": {"Pb 6s": 47, "O 2p": 14, "B 2p": 13, "the rest": 25}}, "ground_state": {"method": "r²SCAN", "program": "our DFT code", "energy_above_hull_meV_per_atom": 35, "magnetic_order": "none"}, "notes_on_the_results": {"notes": ["The highest energy at which K 3p holds most of the states is −11.51 eV, and the next band begins 1.90 eV above that.", "The remaining notes are on the crystal's structure and ground state.", "At its size, the gap in r²SCAN is typically 20 to 40% too narrow, by our tests, and can be under half the real one."]}, "run_times": {"this_property": ["Our DFT code, r²SCAN single point with density of states (11 atoms, 7×7×7 k-mesh, 13×13×13 k-mesh for the density of states): 15 s on 16 vCPUs (Intel Xeon)."]}}